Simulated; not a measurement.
{"formula": "Sr4MgIn2", "space_group": "R-3m", "property": "plasma frequency and Fermi velocity", "method": {"name": "r²SCAN", "program": "The DFT code and BoltzTraP2 26.3.1", "known_error": "In our tests on 28 metals, its plasma frequencies missed the measured ones by 13% in the median and were mostly too high, most of all in the magnets Fe and FeSn, at 1.7 and 2.6 times the measured."}, "notes": ["BoltzTraP2 interpolated the bands from 1513 irreducible k-points. The sums over the Fermi surface are at 300 K, without spin–orbit coupling. The plasma frequency is Drude's, unscreened. All electrons are taken to have one mean free path λ, which isn't calculated. Correlations that make electrons heavier are left out."], "values": {"plasma_frequency_eV": 1.76, "rms_fermi_velocity_1e5_m_per_s": 2.26, "resistivity_times_mean_free_path_1e-16_ohm_m2": 43.5, "lowest_plasma_frequency_eV": 1.75, "highest_plasma_frequency_eV": 1.76, "resistivity_times_mean_free_path_along_best_axis_1e-16_ohm_m2": 40.9, "resistivity_times_mean_free_path_along_worst_axis_1e-16_ohm_m2": 44.9}, "structure": {"cell": {"a": 5.741, "c": 28.119}, "sites": [["Sr", "6c", 0, 0, 0.1271], ["Sr", "6c", 0, 0, 0.3784], ["Mg", "3a", 0, 0, 0], ["In", "6c", 0, 0, 0.2546]], "relaxed_in": "r²SCAN", "starting_structure": "a calculated one from the Alexandria database"}, "ground_state": {"method": "r²SCAN", "program": "dft", "energy_above_hull_meV_per_atom": 50, "magnetic_order": "none"}, "notes_on_the_results": {"notes": ["The plasma frequency is 1.76 eV in the ab plane and 1.75 along c, with a root mean square of 1.76. On their own k-mesh, these sums have 0.88 states per eV and atom at the Fermi level.", "The resistivity times λ is 44.9 × 10⁻¹⁶ Ω m² in the ab plane and 40.9 along c, with a harmonic mean of 43.5."]}, "run_times": {"this_property": ["r²SCAN single point with band energies (7 atoms, 196 k-points, bands at 35 k-points): 18 s on 4 vCPUs (AMD EPYC).", "r²SCAN single point with band energies, 8 runs (7 atoms, 196 k-points): from 9 s (bands at 213 k-points) to 21 s (bands at 1,513 k-points) on 16 vCPUs (AMD EPYC), summing to 1.9 min.", "BoltzTraP2, band interpolation and Boltzmann transport, 5 runs (7 atoms, 5 bands): from 2 s (35 irreducible k-points) to 11 s (1,513 irreducible k-points) on 4 vCPUs (AMD EPYC), summing to 24 s.", "Together these used 34 vCPU-minutes."]}}